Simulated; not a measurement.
{"formula": "RbPbPSe4", "space_group": "P2_1/m", "property": "electric field gradients and quadrupole couplings", "method": {"name": "r²SCAN+rVV10", "program": "dft", "known_error": "In our tests on 74 crystals, 83 quadrupole couplings of various elements lay typically 10% from the measured ones, and within 25% four times in five, though small ones can be far off."}, "notes": ["The gradients are for atoms at rest. Vzz is the tensor's principal value of largest size. A coupling is the size of eQVzz/h, for the isotope's tabulated quadrupole moment Q (Stone, IAEA, INDC(NDS)-0833, 2021). A site's number counts its element's sites in the structure's order.", "Spin–orbit coupling is left out, which can move the gradients at and beside Pb. In our tests it moved some heavy elements' by next to nothing, and Bi's in Bi₂Se₃ by over half.", "We haven't compared a gradient at Pb with measurement, so the known error doesn't cover it.", "The remaining notes are on the crystal's structure and ground state.", "With spin–orbit coupling a gap in r²SCAN+rVV10 is usually too narrow, so it needn't be nearer the real one than the gap without."], "caution": "Some of these results are doubtful; see the notes after them.", "structure": {"cell": {"a": 6.828, "b": 6.986, "c": 9.208, "beta": 108.44}, "sites": [["Rb", "2e", 0.2184, 0.25, 0.4283], ["Pb", "2e", 0.2624, 0.25, 0.9543], ["P", "2e", 0.6965, 0.25, 0.8108], ["Se", "2e", 0.8812, 0.25, 0.0561], ["Se", "2e", 0.8923, 0.25, 0.6615], ["Se", "4f", 0.4906, 0.5015, 0.7645]], "relaxed_in": "r²SCAN+rVV10", "starting_structure": "a calculated one from the Alexandria database"}, "values": {"sites": {"Rb": {"Vzz_1e21_V_per_m2": 2.63, "asymmetry": 0.95, "Vzz_axis": "at 56° to its shortest bond (to Se)", "isotope": "87Rb", "quadrupole_coupling_size_MHz": 8.49, "highest_NQR_line_MHz": 4.85}, "Pb": {"Vzz_1e21_V_per_m2": 15.7, "asymmetry": 0.36}, "P": {"Vzz_1e21_V_per_m2": 0.6, "asymmetry": 0.23}, "Se1": {"Vzz_1e21_V_per_m2": 41.5, "asymmetry": 0.24}, "Se2": {"Vzz_1e21_V_per_m2": 44.0, "asymmetry": 0.26}, "Se3": {"Vzz_1e21_V_per_m2": 42.6, "asymmetry": 0.03}}}, "ground_state": {"method": "r²SCAN+rVV10", "program": "dft", "energy_above_hull_meV_per_atom": 0, "magnetic_order": "none"}, "notes_on_the_results": {"notes": ["Where the asymmetry is near 1, Vzz's sign and axis say little.", "The remaining notes are on the crystal's structure and ground state.", "Spin–orbit coupling narrows the gap in r²SCAN+rVV10 little, if at all. In our tests on such compounds of Pb, Bi or Po, that gap was typically 20 to 30% narrower than HSE06's, which may itself be too wide."]}, "run_times": {"this_property": ["r²SCAN+rVV10 single point with electric field gradients (14 atoms, 96 k-points): 15 s on 16 vCPUs (Intel Xeon)."]}}